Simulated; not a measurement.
{"formula": "HgSe", "space_group": "F-43m", "property": "sound speeds, the Debye temperature, and rough estimates of the thermal conductivity", "method": {"name": "Christoffel's equation for sound, starting from the crystal as relaxed in PBE+D3", "program": "dft", "run_in": "PBE+D3", "by_quantity": ["Debye temperature, longitudinal speed of sound, transverse speed of sound: PBE+D3, from the elastic constants"], "in_general": "The elastic constants, from strained cells in the ground state's own method, give the speeds and the Debye temperature. Cahill's model gives the conductivity of a glass, and Slack's formula a rough one for the crystal, with no scattering calculated and the anharmonicity guessed from Poisson's ratio. In our test on 51 measured crystals, with r²SCAN's elastic constants, Slack's was typically off by a factor of 2.6, either way. The ground state's own program gives the stresses. Our own scripts fit the elastic constants to them, and apply the published formulas."}, "structure": {"cell": {"a": 6.172}, "sites": [["Hg", "4a", 0, 0, 0], ["Se", "4c", 0.25, 0.25, 0.25]], "relaxed_in": "PBE+D3", "starting_structure": "a measured one from the Crystallography Open Database"}, "values": {"longitudinal_sound_speed_of_a_polycrystal_in_km/s": 2.87, "shear_sound_speed_of_a_polycrystal_in_km/s": 1.26, "Debye_mean_of_the_sound_speeds_in_km/s": 1.39, "highest_sound_speed_in_any_direction_in_km/s": 3.08, "lowest_sound_speed_in_any_direction_in_km/s": 0.89, "acoustic_impedance_of_a_polycrystal_in_MRayl": 22.7, "Debye_temperature_from_the_elastic_constants_in_K": 134, "least_lattice_thermal_conductivity_at_300_K_by_Cahill's_model_in_W/(m_K)": 0.31, "lattice_thermal_conductivity_at_300_K_by_Slack's_formula_in_W/(m_K)": null}, "notes_on_the_results": {"notes": ["Sound, from the elastic constants by the DFT code's PBE+D3: in a polycrystal 2.87 km/s lengthwise and 1.26 in shear, from a bulk modulus of 48.4 GPa, a shear modulus of 12.5 GPa and a density of 7.90 g/cm³. Its acoustic impedance is 22.7 MRayl.", "The three waves' speeds in km/s are 2.68, 1.58 and 1.58 along a. Over all directions they range from 0.89 to 3.08.", "Debye temperature: 134 K, from a mean speed of 1.39 km/s, which is over the single crystal's directions and weights the slowest waves most.", "Cahill's model gives 0.31 W/(m K) at 300 K for the conductivity that its lattice would have as a glass, which is roughly the least that it could have.", "In PBE+D3 it is a metal, whose electrons carry and scatter heat, so Slack's estimate is left out."]}, "run_times": {"this_calculation": ["PBE+D3 relaxation in a fixed cell for the elastic constants, 2 runs (2 atoms, 19×19×19 k-mesh, 3 steps): 22 to 72 s each on 16 vCPUs (Intel Xeon)."]}}